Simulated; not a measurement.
{"formula": "OsOF5", "space_group": "Pnma", "property": "effective masses", "method": {"name": "r²SCAN+rVV10 without spin–orbit coupling or phonons, as the bare bands' conductivity masses, averaged over each edge's carriers at 300 K", "program": "The DFT code and BoltzTraP2 26.3.1"}, "notes": ["A carrier's mass is the harmonic mean over directions.", "The distance to the next band is the least at one k-point, among the states within 0.1 eV of the edge.", "A density-of-states mass is that of one band with both spins which would hold as many carriers.", "Spin–orbit coupling on its heavy atoms can change the masses markedly.", "The moments are held in their order, which a real crystal may have lost at 300 K. Another order, even of nearly the same energy, can halve or double a heavy mass.", "Values are capped at 50 mₑ. A heavier mass is only rough, and the interpolation's noise can make it far too light.", "Coordinates of k are in the reciprocal axes of the conventional cell.", "The remaining notes are on the crystal's structure and ground state.", "Without a U, the gap in r²SCAN+rVV10 of a compound with moments on an open d shell can be several times too narrow.", "With spin–orbit coupling a gap in r²SCAN+rVV10 is usually too narrow, so it needn't be nearer the real one than the gap without.", "The magnetic orders were compared without spin–orbit coupling, which is strong on Os, and can change which is lowest.", "r²SCAN+rVV10 can choose the wrong magnetic order, or give one to a crystal that really has none."], "caution": "Some of these results are doubtful; see the notes after them.", "structure": {"cell": {"a": 9.076, "b": 8.363, "c": 4.815}, "sites": [["Os", "4c", 0.1148, 0.25, 0.0578], ["O", "4c", 0.0037, 0.25, 0.7835], ["F", "4c", 0.235, 0.25, 0.3766], ["F", "8d", 0.0112, 0.0935, 0.2485], ["F", "8d", 0.2421, 0.0951, 0.9282]], "relaxed_in": "r²SCAN+rVV10", "starting_structure": "a calculated one from the Materials Project"}, "values": {"electron_mass_mₑ": 12, "electron_masses_by_direction_mₑ": {"along b": 10, "along c": 12, "along a": 16}, "electron_density_of_states_mass_mₑ": 7.6, "effective_density_of_conduction_states_at_300_K_per_cm3": 5.3e+20, "conduction_bottom_at": "Γ", "distance_to_the_next_conduction_band_of_its_spin_eV": 0.0, "distance_to_the_conduction_bottom_of_the_other_spin_eV": 0.02, "hole_mass_mₑ": 38, "hole_masses_by_direction_mₑ": {"along b": 24, "along a": 45, "along c": "over 50"}, "hole_density_of_states_mass_mₑ": 22, "effective_density_of_valence_states_at_300_K_per_cm3": 2.6e+21, "valence_top_at": "zone-boundary point k = (0.5, 0, 0)", "distance_to_the_next_valence_band_of_its_spin_eV": 0.0, "distance_to_the_valence_top_of_the_other_spin_eV": 2.04}, "ground_state": {"method": "r²SCAN+rVV10", "program": "dft", "energy_above_hull_meV_per_atom": 0, "magnetic_order": "ferromagnetic", "kind_of_order_is_decided_in_this_method": false}, "notes_on_the_results": {"notes": ["Holes, whose edge lies at the zone-boundary point k = (0.5, 0, 0): 24.5 mₑ along b, 45.4 along a and 66 along c, with a harmonic mean of 38.5. Their density-of-states mass, that of one band with both spins which would hold as many carriers as all their valleys do, is 21.8 mₑ. Two bands of one spin meet at the edge, to within 5 meV. The other spin's edge lies about 2.04 eV lower.", "HSE06 puts the valence top at zone-boundary point k = (0, 0.5, 0.5), so the holes' masses may differ from these.", "The gap of these bands, 1.27 eV, is well under HSE06's, 2.75, so their edges may be other states than the real ones, or have other shapes.", "The remaining notes are on the crystal's structure and ground state.", "The magnetic order is undecided, since the lowest states are too close to rank with confidence.", "The gap depends on the order: in r²SCAN+rVV10 and on the same k-points, another state, with opposed spins and no net moment, has a gap that is 0.05 eV wider."], "on_the_method": {"known_error": "We have no test on magnets or on crystals of molecules or on bands as narrow as its electrons' and holes', whose masses depend strongly on the functional, and whose real carriers often hop as small polarons."}}, "run_times": {"this_property": ["r²SCAN+rVV10 single point with band energies, 6 runs (28 atoms, 108 k-points, spin-polarised): from 9 s (bands at 1 k-point) to 1.7 min (bands at 320 k-points) on 16 vCPUs, summing to 5.5 min.", "BoltzTraP2, band interpolation and Boltzmann transport (28 atoms, 22 bands, 190 irreducible k-points): 7 s on 4 vCPUs (AMD EPYC).", "Together these used 88 vCPU-minutes."]}}